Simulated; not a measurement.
{"formula": "Rb2SrThS4", "space_group": "P2/m", "property": "point defect", "of": {"defect": "Sr vacancy"}, "method": {"name": "HSE06 supercell at one k-point, with the atoms held where r²SCAN+rVV10 left them after a search in PBEsol, and corrected for its size", "program": "VASP 6.6.1, with our DFT code for the band gap and the permittivities, and pydefect 0.10.1 for the correction", "known_error": "This sort of defect wasn't checked systematically, but donors' levels deeper than 0.1 eV were 0.3 eV from measured ones on average, and anion vacancies' 0.5 eV; it binds localised holes less deeply than our study in r²SCAN, by up to 2 eV in the widest gaps."}, "notes": ["Charges from +4 to −2 were calculated, in a supercell of 48 atoms whose images lie 11.3 Å apart. There, at one mean-value k-point, away from Γ, VASP relaxed 51 defect structures with PBEsol, and then, with r²SCAN+rVV10, the best at each charge that the defect held. A relaxation stops, often at its first step in the second functional, once it is predicted to gain under 4 meV more in the first or 8 meV in the second, and that gain is counted. One that runs out of steps may have up to 50 meV left. The size correction (after Kumagai and Oba) uses a static permittivity of 7.2 to 12.3 by axis.", "The remaining notes are on the crystal's structure and ground state.", "The gap in r²SCAN+rVV10 is typically 20 to 30% too narrow, by our tests."], "caution": "Some of these results are doubtful; see the notes after them.", "structure": {"cell": {"a": 7.405, "b": 4.277, "c": 7.987, "beta": 107.87}, "sites": [["Rb", "1a", 0, 0, 0], ["Rb", "1e", 0.5, 0.5, 0], ["Sr", "1f", 0, 0.5, 0.5], ["Th", "1g", 0.5, 0, 0.5], ["S", "2m", 0.2556, 0, 0.701], ["S", "2n", 0.2831, 0.5, 0.3007]], "relaxed_in": "r²SCAN+rVV10", "starting_structure": "a calculated one from the Alexandria database"}, "values": {"stable_charges": null, "transition_levels": null}, "ground_state": {"method": "r²SCAN+rVV10", "program": "our DFT code", "energy_above_hull_meV_per_atom": 1, "magnetic_order": "none"}, "notes_on_the_results": {"notes": ["VASP then ran HSE06 on eight of the defect's structures and on the perfect cell, with the atoms held. Those are the states that were stable in r²SCAN or might become so, and the hybrid hasn't tested any other charge. The valence-band top is the perfect cell's highest level, moved by r²SCAN's step from its k-point to the true top, and the gap of 3.2 eV is HSE06's by our DFT code. These values leave out spin–orbit coupling, which hardly changes the ground state's gap.", "Its levels in HSE06 aren't settled, since not every run finished soundly.", "Counting from the valence-band top, the study from r²SCAN+rVV10's energies, in the same gap, has (+3/+2) at 0.23 eV; (+2/−1) unsettled at 0.91 eV; (−1/−2) at 1.41 eV. That study's energy at a charge of −1 isn't plain r²SCAN's, whose self-interaction tends to spread a carrier. The trapped hole's energy is taken from its orbital, as calculated in the same structure without that carrier.", "These further numbers aren't settled. By HSE06's own states, at +4, +3, +2, +1, 0, −1 and −2, (+4/+3) lies 0.05 eV above the valence-band top, (+3/+2) lies 0.18 eV above the valence-band top, the metastable (−1/−2) lies 0.93 eV above the valence-band top, (+2/0) lies 1.06 eV above the valence-band top and (0/−2) lies 1.25 eV above the valence-band top."]}, "run_times": {"this_property": ["Our DFT code, r²SCAN single point, 2 runs (8 atoms): 8 s (36 k-points) and 12 s (168 k-points) on 4 vCPUs.", "Our DFT code, r²SCAN single point with band energies, 3 runs (8 atoms): from 12 s (36 k-points, bands at 30 k-points) to 15 s (36 k-points, bands at 108 k-points) on 4 vCPUs, summing to 40 s.", "Our DFT code, HSE06 single point with band energies (8 atoms, 48 k-points, bands at 4 k-points): 67 s on 16 vCPUs (Intel Xeon).", "Our DFT code, r²SCAN DFPT Γ-point phonons, permittivity and Born charges with their ground state (8 atoms, 60 k-points, further k-points of its own for the field's response): 36 s on 16 vCPUs (Intel Xeon).", "pydefect, finite-size charge corrections, 60 runs: 1 to 4 s each on 4 vCPUs (AMD EPYC), summing to 2.5 min.", "Its runs, timed or not, include those on the perfect crystal, and the semilocal search for the defect's structures."]}}